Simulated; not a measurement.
{"formula": "MnNiRhIn", "space_group": "F-43m", "property": "Bader charges", "method": {"name": "r²SCAN, with Bader's analysis of the density", "program": "our DFT code", "known_error": "In our tests on over 100 crystals, our DFT code's and VASP's mean charges of an element differed by 0.01 e in the median, and by about 0.3 e at most, in perchlorates, where our DFT code's match a calculation with all the electrons."}, "notes": ["A Bader charge is not an oxidation state: in a salt it's usually smaller, and in an alloy it also counts how the atoms share the space.", "Our own script averages the atoms' charges, and gives any maximum of the density on a bond between two like atoms of a non-metal or metalloid to those atoms.", "Electrons between the atoms, as in an electride, count as an atom's unless the density has a maximum there.", "The remaining notes are on the crystal's structure and ground state.", "r²SCAN can give a metal moments that are too large, or that the real one lacks, and can choose the wrong order."], "values": {"mean_charges_e": {"Mn": 0.74, "Ni": -0.29, "Rh": -0.93, "In": 0.48}, "mean_basin_volumes_Å3": {"Mn": 11.4, "Ni": 13.6, "Rh": 18.3, "In": 15.1}}, "structure": {"cell": {"a": 6.161}, "sites": [["Mn", "4a", 0, 0, 0], ["Ni", "4c", 0.25, 0.25, 0.25], ["Rh", "4d", 0.75, 0.75, 0.75], ["In", "4b", 0.5, 0.5, 0.5]], "relaxed_in": "r²SCAN", "starting_structure": "a calculated one from the Open Quantum Materials Database"}, "ground_state": {"method": "r²SCAN", "program": "our DFT code", "energy_above_hull_meV_per_atom": 40, "magnetic_order": "ferromagnetic"}, "run_times": {"this_property": ["Our DFT code, r²SCAN single point with Bader charges (4 atoms, 15×15×15 k-mesh, spin-polarised): 1.8 min on 4 vCPUs (Intel Xeon)."]}}